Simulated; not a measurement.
{"material": "amorphous Sb₁₁Te₅₉Se₃₀", "nominal_atomic_percent": {"Sb": 11.0, "Se": 30.0, "Te": 59.0}, "how_its_cells_were_made": "A learned potential (a NEP) cooled 6 melts of about 100 atoms (starting temperature 1200 K) at 0.7 K/ps, under 0.3 GPa, and another, PET-MAD, annealed them. VASP, in r²SCAN+rVV10 without spin, then relaxed each glass's atoms and volume at 0 K. The melts were cooled under a load, which was chosen to bring six trial glasses near their measured densities. So fast a quench leaves more disorder than a real glass has, and the composition may really crystallise or unmix.", "cell": "Number 3 of 6. One cell's values scatter about the glass's.", "atoms_in_the_cell": {"Sb": 10, "Se": 29, "Te": 57}, "structure": {"method": "A learned potential's quench, last relaxed in r²SCAN+rVV10 by our DFT code.", "cubic_cell_side_angstrom": 14.72, "positions_angstrom": {"Sb": [[11.83, 10.02, 12.36], [14.51, 6.05, 2.33], [13.6, 7.83, 5.6], [6.09, 11.5, 11.62], [1.93, 10.64, 6.02], [11.12, 13.12, 0.44], [13.28, 9.65, 1.17], [8.52, 13.43, 8.95], [13.36, 6.47, 13.02], [0.12, 10.94, 9.09]], "Se": [[1.75, 12.53, 7.81], [7.85, 10.31, 10.09], [9.79, 2.15, 2.99], [0.75, 10.52, 2.41], [0.48, 1.66, 1.8], [4.08, 6.86, 13.22], [1.12, 8.88, 7.88], [1.11, 7.5, 4.34], [4.46, 2.92, 10.19], [13.64, 11.28, 13.84], [2.23, 4.37, 5.82], [11.27, 7.79, 14.3], [9.09, 0.06, 0.96], [13.79, 8.54, 11.27], [0.3, 7.71, 0.26], [11.88, 11.84, 10.4], [13.16, 5.39, 6.61], [12.99, 4.39, 0.42], [6.31, 6.95, 0.72], [3.98, 12.35, 14.17], [12.81, 11.21, 7.43], [4.17, 10.32, 10.3], [0.82, 5.11, 11.59], [4.64, 7.73, 3.57], [9.01, 5.53, 4.16], [12.42, 7.42, 3.23], [2.35, 4.75, 0.59], [9.26, 1.07, 8.22], [9.54, 11.42, 13.97]], "Te": [[11.11, 5.29, 11.07], [13.0, 14.15, 3.96], [8.18, 4.59, 9.17], [0.92, 13.02, 1.79], [11.55, 1.3, 10.28], [6.4, 7.64, 7.4], [12.35, 1.67, 2.28], [10.31, 3.16, 13.54], [8.91, 13.48, 4.76], [6.44, 2.57, 0.96], [5.66, 12.95, 1.28], [4.36, 0.71, 1.94], [12.98, 0.83, 12.93], [6.1, 14.07, 10.28], [2.92, 3.45, 2.74], [6.79, 0.54, 4.82], [13.34, 14.43, 8.64], [13.21, 3.58, 9.72], [4.97, 13.77, 6.25], [9.61, 6.92, 7.52], [5.52, 4.51, 2.81], [11.02, 11.47, 2.78], [11.06, 0.04, 6.09], [4.13, 5.34, 9.27], [2.51, 6.97, 11.28], [0.29, 13.87, 12.12], [7.42, 14.63, 13.78], [11.66, 7.57, 9.37], [4.54, 10.27, 2.8], [1.14, 0.78, 5.18], [10.14, 13.47, 11.35], [1.47, 5.02, 8.18], [8.07, 8.75, 4.26], [10.05, 5.94, 1.89], [3.14, 1.23, 13.65], [3.83, 9.57, 14.27], [8.91, 9.98, 1.43], [2.64, 13.36, 4.08], [13.96, 11.07, 5.1], [7.16, 8.84, 13.83], [8.17, 5.03, 14.67], [10.37, 3.39, 5.11], [9.28, 7.51, 12.52], [0.42, 1.78, 8.41], [3.97, 7.67, 6.01], [2.08, 0.96, 10.94], [2.31, 10.4, 12.09], [6.4, 11.04, 4.79], [10.06, 9.35, 6.06], [6.6, 4.55, 6.9], [0.48, 3.04, 14.36], [6.52, 10.51, 7.83], [13.18, 3.7, 4.65], [3.5, 2.09, 6.12], [8.52, 1.81, 11.92], [5.08, 3.13, 12.74], [6.75, 5.9, 11.16]]}}, "density": {"method": "The volume that VASP's r²SCAN+rVV10 gave after the learned potential's quench.", "known_error": "It was about 4% under the measured density in 32 chalcogenide glasses and films.", "g_per_cm3": 5.61}, "thermal_conductivity": {"method": "Calculated by the harmonic theory of Allen and Feldman, in r²SCAN+rVV10 without spin, by our plane-wave PAW DFT code. That relaxed the cell's atoms again at its volume, to 0.003 eV/Å, and found its force constants by perturbation theory, at 300 eV and Γ. They were interpolated to 4×4×4 wavevectors. The long-ranged forces of the Born charges are left out in this cell, where the filled and empty levels at that k-point, which may be a defect's, lie within 0.5 eV, and the levels there are smeared by 0.05 eV. A mode's diffusivity sums its couplings to the others by the heat flux, and we gave that sum's delta function a Gaussian's standard deviation of 0.29 meV, which is four spacings of the lower half of the modes. The modes have Bose–Einstein statistics, and the structure is frozen at every temperature. Anharmonicity, the long free paths of sound waves, any electrons' heat and a film's interfaces are left out.", "known_error": "It usually reads low, and it failed its check on changes. For about 35 chalcogenide glasses and films at room temperature, it gave a median of about 0.75 of the measured value, and 0.6 to 1.15 for eight in ten. Most bulk selenides read about 0.7, as did Ge₂Sb₂Te₅, the best-measured film, while one laboratory's films and two Te-rich glasses mostly read high. It followed the changes among bulk Ge–Ga–Se glasses, but among like tellurides it did worse than assuming none. Other temperatures are unchecked, and many such glasses soften or crystallise below 600 K.", "cautions": ["Some of these results are doubtful; see the notes after them."], "at_300_k_w_per_m_k": 0.163, "along_x_y_and_z_at_300_k_w_per_m_k": [0.155, 0.173, 0.161], "by_temperature_w_per_m_k": {"100 K": 0.152, "150 K": 0.159, "200 K": 0.161, "250 K": 0.162, "300 K": 0.163, "400 K": 0.164, "500 K": 0.164, "600 K": 0.164}, "notes_on_the_results": {"cautions": ["In this cell, some interpolated modes away from Γ are imaginary, and are left out."]}}, "run_times": ["r²SCAN+rVV10 relaxation, perturbation theory and Allen–Feldman sums in our DFT code (96 atoms): 970 s on 16 vCPUs (AMD EPYC)."]}